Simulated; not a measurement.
{"formula": "Nb2O5", "space_group": "C2/m", "property": "orbital make-up of the electronic states", "method": {"name": "r²SCAN, with Löwdin's projections of the states", "program": "our DFT code", "known_error": "In our tests on 61 crystals, our DFT code and VASP agreed within 0.05 eV on a centre and 1 point on a share nine times in ten, but another choice of orbitals often changes a share by 10 to 60% of itself, and typically moves a centre by 0.1 eV, or by 0.3 for an early metal's d and 0.7 for a metal's p."}, "notes": ["Our DFT code projects the states on free atoms' orbitals, made orthogonal by Löwdin's method, and our own script averages over energy, so counts and shares are approximate.", "A shell's centre is the mean energy of the middle 80% of its filled states, over all its element's atoms, and its marks are the means around their 10% and 90% points. Its count includes its share of the bonds, so a formally empty shell has one too.", "What a shell has below the lowest energy that is counted, as in the 2s bands of N, O and F, is left out, so its count can be short.", "Energies are from the valence-band top, and states are counted down to −12 eV. A shell may have gaps between its marks, so its centre is a mean and needn't be a level. Weight in a distant band can pull a mark far out, and the centre too.", "The shares of the highest filled and the lowest empty state are means over any states that are degenerate with them. Those within 0.3 eV can differ, since a flatter band nearby can outweigh that state.", "The rest of the states lies in shells that aren't named, such as most elements' outer s, or in no orbital, as between the atoms. Most metals' empty p shells aren't projected on, so their neighbours' counts and shares take in part of that weight.", "The remaining notes are on the crystal's structure and ground state.", "The gap in r²SCAN is typically 20 to 30% too narrow, by our tests."], "caution": "The crystal's structure or ground state is in some doubt; see the notes after the results.", "values": {"filled_shells": {"Nb 4d": {"electrons_per_atom": 2.5, "centre_eV": -3.73, "lower_mark_eV": -5.3, "upper_mark_eV": -1.8}, "O 2p": {"electrons_per_atom": 4.8, "centre_eV": -2.5, "lower_mark_eV": -4.9, "upper_mark_eV": -0.7}}, "shares_within_0.3_eV_of_the_valence_band_top_percent": {"O 2p": 98, "Nb 4d": 1, "the rest": 1}, "shares_within_0.3_eV_of_the_conduction_band_bottom_percent": {"Nb 4d": 89, "O 2p": 10, "the rest": 1}, "shares_of_the_highest_filled_state_percent": {"O 2p": 99, "Nb 4d": 1, "the rest": 1}, "shares_of_the_lowest_empty_state_percent": {"Nb 4d": 93, "O 2p": 7, "the rest": 1}}, "structure": {"cell": {"a": 12.895, "b": 3.824, "c": 3.983, "beta": 90.7}, "sites": [["Nb", "4i", 0.1464, 0, 0.0665], ["O", "2a", 0, 0, 0], ["O", "4i", 0.1488, 0, 0.5121], ["O", "4i", 0.3152, 0, 0.996]], "relaxed_in": "r²SCAN", "starting_structure": "a calculated one from the Materials Project"}, "ground_state": {"method": "r²SCAN", "program": "our DFT code", "energy_above_hull_meV_per_atom": 8, "magnetic_order": "none"}, "notes_on_the_results": {"notes": ["The remaining notes are on the crystal's structure and ground state.", "The crystal lies 8 meV per atom above another structure of this formula, a measured one (COD 1528678) in space group C2/c."]}, "run_times": {"this_property": ["Our DFT code, r²SCAN single point with density of states (7 atoms, 7×7×7 k-mesh, 3,150-point k-mesh for the density of states): 19 s on 16 vCPUs (Intel Xeon)."]}}